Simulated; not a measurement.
{"formula": "BiRuO5", "space_group": "P1", "property": "Bader charges", "method": {"name": "r²SCAN+rVV10, with Bader's analysis of the density", "program": "our DFT code", "known_error": "In our tests on over 100 crystals, our DFT code's and VASP's mean charges of an element differed by 0.01 e in the median, and by about 0.3 e at most, in perchlorates, where our DFT code's match a calculation with all the electrons."}, "notes": ["Sites are numbered by element in the order of the structure's list, and are given only where an element's atoms differ by 0.05 e or more.", "A Bader charge is not an oxidation state: in a salt it's usually smaller, and in an alloy it also counts how the atoms share the space.", "Our own script averages the atoms' charges, and gives any maximum of the density on a bond between two like atoms of a non-metal or metalloid to those atoms.", "The values leave out spin–orbit coupling.", "The remaining notes are on the crystal's structure and ground state.", "The ground state's two gaps alone don't show whether spin–orbit coupling has inverted the bands.", "Without a U, the gap in r²SCAN+rVV10 of a compound with moments on an open d shell can be several times too narrow.", "The magnetic orders were compared without spin–orbit coupling, which is strong on Ru, and can change which is lowest.", "r²SCAN+rVV10 can choose the wrong magnetic order, or give one to a crystal that really has none."], "caution": "The crystal's structure or ground state is in some doubt; see the notes after the results.", "structure": {"cell": {"a": 5.632, "b": 5.713, "c": 8.092, "alpha": 111.01, "beta": 90.32, "gamma": 113}, "sites": [["Bi", "1a", 0, 0, 0], ["Bi", "1a", 0.4127, 0.7757, 0.6358], ["Ru", "1a", 0.4056, 0.6367, 0.0677], ["Ru", "1a", 0.7871, 0.3442, 0.5823], ["O", "1a", 0.0793, 0.3418, 0.5019], ["O", "1a", 0.0512, 0.743, 0.7529], ["O", "1a", 0.2399, 0.3286, 0.8787], ["O", "1a", 0.259, 0.4753, 0.215], ["O", "1a", 0.2801, 0.8886, 0.1281], ["O", "1a", 0.5765, 0.0014, 0.4353], ["O", "1a", 0.6277, 0.5061, 0.5052], ["O", "1a", 0.5832, 0.8164, 0.8846], ["O", "1a", 0.7112, 0.2635, 0.7703], ["O", "1a", 0.7385, 0.7283, 0.1396]], "relaxed_in": "r²SCAN+rVV10", "starting_structure": "a calculated one from the Alexandria database"}, "values": {"mean_charges_e": {"Bi": 2.15, "Ru": 2.26, "O": -0.88}, "charges_of_unlike_sites_e": {"O1": -0.82, "O2": -1.16, "O3": -0.82, "O4": -0.78, "O5": -0.84, "O6": -0.78, "O7": -0.84, "O8": -1.16, "O9": -0.82, "O10": -0.8}, "mean_basin_volumes_Å3": {"Bi": 18.3, "Ru": 10.7, "O": 15.4}}, "ground_state": {"method": "r²SCAN+rVV10", "program": "our DFT code", "energy_above_hull_meV_per_atom": 159, "magnetic_order": "antiferromagnetic"}, "notes_on_the_results": {"notes": ["The basins leave out 4% of the cell, where the density is under 0.001 electrons per bohr³.", "The remaining notes are on the crystal's structure and ground state.", "The crystal's relaxation moved far from the starting structure."]}, "run_times": {"this_property": ["Our DFT code, r²SCAN+rVV10 single point with Bader charges (28 atoms, 84 k-points, spin-polarised): 2.4 min on 16 vCPUs (AMD EPYC)."]}}